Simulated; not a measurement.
{"formula": "BiI", "space_group": "C2/m", "property": "dielectric response", "method": {"name": "r²SCAN perturbation theory for the field, and r²SCAN+rVV10 finite displacements for the vibrations, at 0 K", "program": "dft", "known_error": "In our tests of r²SCAN on salts of Pb or Bi, without spin–orbit coupling, the static permittivity was typically 17% from the measured one and up to 68% (12 crystals), and no electronic permittivity under 10 was compared with a measurement."}, "notes": ["The indices and the reflectance, at normal incidence, hold well below the gap and above the vibrations, and the polarisability is by Clausius and Mossotti's relation. A single permittivity is a mean over directions, and the single index and the reflectance follow from the mean electronic permittivity. The principal indices are listed lowest first, and the birefringence is their spread.", "Tensors have x along a and y in the plane of a and b, and a Born tensor is that of the atom at its site's listed position, with a row for each direction of the field. An element's sites are numbered in the structure's order.", "The listed frequencies are harmonic, at Γ and transverse, with each degenerate set given once. Stability away from Γ wasn't calculated.", "The remaining notes are on the crystal's structure and ground state.", "Without spin–orbit coupling, the gap in r²SCAN+rVV10 of a compound of Pb, Bi or Po can be far wider than the real one, as it is in PbTe and Bi₂Te₃.", "With spin–orbit coupling a gap in r²SCAN+rVV10 is usually too narrow, so it needn't be nearer the real one than the gap without."], "caution": "Some of these results are doubtful; see the notes after them.", "structure": {"cell": {"a": 14.805, "b": 4.363, "c": 10.571, "beta": 108.4}, "sites": [["Bi", "4i", 0.1772, 0, 0.4898], ["Bi", "4i", 0.2065, 0, 0.7896], ["I", "4i", 0.1354, 0, 0.1192], ["I", "4i", 0.4511, 0, 0.2739]], "relaxed_in": "r²SCAN+rVV10", "starting_structure": "a measured one from the Crystallography Open Database"}, "values": {"static_permittivity": 16.8, "electronic_permittivity": 8.7, "ionic_permittivity": 8.14, "refractive_index": 2.95, "principal_refractive_indices": [2.673, 2.832, 3.306], "birefringence": 0.633, "reflectance_below_the_gap": 0.244, "electronic_polarisability_Å3_per_formula_unit": 13.9, "static_permittivity_tensor": [[9.66, 0, -0.49], [0, 31.3, 0], [-0.49, 0, 9.55]], "electronic_permittivity_tensor": [[7.75, 0, -0.4], [0, 10.9, 0], [-0.4, 0, 7.42]], "born_charges_e": [{"site": "Bi1", "mean": 0.43, "tensor": [[0.45, 0, 0.17], [0, 0.41, 0], [-0.11, 0, 0.43]]}, {"site": "Bi2", "mean": 3.19, "tensor": [[2.57, 0, 0.3], [0, 5.57, 0], [0.44, 0, 1.44]]}, {"site": "I1", "mean": -1.87, "tensor": [[-1.31, 0, -0.17], [0, -2.86, 0], [-0.16, 0, -1.43]]}, {"site": "I2", "mean": -1.76, "tensor": [[-1.71, 0, -0.3], [0, -3.12, 0], [-0.16, 0, -0.44]]}], "infrared_active_frequencies_cm-1": [32, 37, 43, 61, 66, 94, 106, 113, 125], "permittivity_that_each_adds": [0.11, 0.25, 0.22, 0.51, 6.49, 0.05, 0.02, 0.01, 0.47], "other_optical_frequencies_cm-1": [22, 23, 41, 54, 57, 67, 93, 109, 113, 114, 131, 132], "highest_polar_longitudinal_frequency_cm-1": 136}, "measured": ["Measured: highest zone-centre phonon 115 cm⁻¹ (polarised Raman at room temperature)."], "ground_state": {"method": "r²SCAN+rVV10", "program": "dft", "energy_above_hull_meV_per_atom": 12, "magnetic_order": "none"}, "notes_on_the_results": {"notes": ["The least direct gap is only 0.99 eV in r²SCAN+rVV10, whose gaps are usually too narrow, and spin–orbit coupling is left out, so the electronic permittivity and the figures that follow from it may be far off.", "Of the 8.14 that the ions add to the mean permittivity, 6.49 comes from the vibration at 66 cm⁻¹ (kinetic energy 57% Bi and 43% I). The lowest vibration that adds 0.1 or more is at 32 cm⁻¹ (59% I and 41% Bi), and adds 0.11. The polar vibrations' mean frequency, weighted by what each adds and taken over inverse squares, is 63 cm⁻¹.", "The lowest optical vibration's kinetic energy is 53% I and 47% Bi, and the highest one's 99% Bi.", "Spin–orbit coupling closes the gap in r²SCAN+rVV10, so these values, which leave it out, may be far off.", "The structure's symmetry forbids piezoelectricity."]}, "run_times": {"this_property": ["r²SCAN+rVV10 finite-difference Γ-point phonons with their ground state (8 atoms, 80 k-points): 55 s on 16 vCPUs (AMD EPYC).", "r²SCAN DFPT permittivity and Born charges with their ground state (8 atoms, 80 k-points, 360-point k-mesh for the density and further k-points of its own for the field's response): 89 s on 16 vCPUs (AMD EPYC).", "Together these used 38 vCPU-minutes."]}}